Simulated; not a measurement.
{"property": "binding of a point defect to a dislocation", "host": "ZnSe", "host_structure": "zinc-blende", "dislocation": "30° Shockley partial", "burgers_vector": "1/6⟨112⟩, 2.31 Å long", "line": "⟨110⟩", "glide_plane": "{111}", "core": "Se core", "form": "a bonding that the learned potential proposed", "defect": "interstitial Li", "series": ["Interstitials at the 30° Shockley partial (Se core) in ZnSe, by defect", "Interstitial Li at the dislocations of ZnSe, by dislocation"], "definition": "The defect's energy in the perfect crystal less that at its best place found at the core, each over the same cell without it, so that a positive value means attraction. The defect is defined by the atoms added and removed, and may take any shape. The main value has the Fermi level at the middle of each method's own gap, and on each side the charge that HSE06 makes stable there, among those found. The cores' own bands keep their filling.", "cell": "A periodic cell of 576 atoms, 16.0 Å long along the line, has two straight dislocations of opposite sign, joined by a ribbon of intrinsic stacking fault. Each lies 19 Å from the nearest other, and the cell was strained to cancel its mean stress, except along the line. The two cores are chemically unlike, and can carry opposite charges, which shifts each one's electrostatic potential. One dislocation takes the defect.", "method": "Plane-wave PAW DFT in our DFT code, at 0 K, with no vibrations or spin–orbit coupling. Every run has a cutoff of 330 eV (the middle of its fade, and below the program's default for many elements), with our DFT code's larger frozen core for Se, and Gaussian smearing of 0.01 eV. r²SCAN relaxed the structures, at its own lattice. The values in HSE06 and a dielectric-dependent r²SCAN hybrid (15.6% exact exchange, which is 1/ε∞ in r²SCAN) are single points on those. Each supercell's energy follows our DFT code's search for lower electronic states, magnetic ones included. The reference is a perfect supercell of 576 atoms with the same length along the line. Forces are under 0.02 eV/Å, at the k-point (¼, ¼, ¼). Charged cells have Kumagai and Oba's correction, with r²SCAN's static permittivity (a mean of 9.5), and the two cells are aligned by the potential at the atoms farthest from the cores. A charge counts only where our own test finds its carriers bound to the defect, and not spread through the cell or along a core. A carrier that only a hybrid's own relaxation would trap is missed.", "search": "At the core the learned potential PET-MAD made 96 relaxations, from unlike hollows and other places and from random leaps. At each charge of the main search another learned potential relaxed 76 starts. In 184 more in all, the interstitial had changed places with a near atom. DFT relaxed 22 structures: the lowest of those, and at other charges its own lowest. The perfect crystal was searched likewise, with 6 in DFT.", "known_errors": "This kind of calculation missed its small check against measurements. In Si, r²SCAN binds neutral O 44% and neutral B 90% more strongly than measured, and neutral Au 53% more weakly, though measurements average over sites. A weaker check of sites, mostly against images of nitride alloys, passed with 9 of 10: in eight cases in GaN, AlN and diamond (four from one experiment) r²SCAN puts the solute on the observed side of the core, as its size alone would, and in GaN it picks the dislocation that gathers more Al, but not the one that gathers more Mg. Binding energies in other hosts, and the charge levels, are unchecked. In 15 repeats, a cell with 1.8 times the atoms changed r²SCAN's binding by 0.025 eV (3%) on average, and by up to 0.08 eV (20%) for a charged dopant in GaAs. In 5, a longer line changed it by 0.016 eV (1%) on average. In 29 random cases, two searches from different seeds, one twice as wide and neither with exchanges of atoms, gave main values within 0.05 eV in 25. For a vacancy and an interstitial in SiC they differed by 0.6 and 0.7 eV (19 and 66%). In 6 cases the energy at some charge differed by over 0.1 eV, so the other charges and the levels are less sure. On 67 bindings in 14 semiconductors, r²SCAN in VASP differed by 0.024 eV (2%) on average, and at most by 0.18 eV (43%), for Cu in InP. That leaves out five in which VASP ended in another spin state, and those in which it gave no value. In 58 tests of r²SCAN, PBEsol and RPBE on small cells, these settings gave forces within 0.5% of those at 600 eV with the default cores.", "doubts": ["A charged defect's binding here includes the electrostatic potential of a charged line, which depends on the distance to the other core, and in a real crystal on its screening."], "charge": {"at_the_core": 1, "in_the_perfect_crystal": 1}, "binding_energy_eV": {"r²SCAN": 0.97, "HSE06": 1.0, "dielectric-dependent r²SCAN hybrid": 1.03}, "agreement": "All find attraction. They span 0.06 eV, or 6% of their mean size.", "by_charge": {"+3": {"r²SCAN at the core": "4 Se + 3 Zn at 2.49–3.03 Å, 0.0 μB, but not stable while the clean core is neutral, so the core itself may hold these carriers", "r²SCAN in the perfect crystal": "leaves holes in a band"}, "+2": {"r²SCAN at the core": "4 Se + 3 Zn at 2.45–3.02 Å, 1.0 μB, but not stable while the clean core is neutral, so the core itself may hold these carriers", "r²SCAN in the perfect crystal": "not calculated"}, "+1": {"r²SCAN at the core": "4 Se + 2 Zn at 2.37–2.90 Å, 0.0 μB", "r²SCAN in the perfect crystal": "4 Se + 6 Zn at 2.47–2.93 Å, 0.0 μB", "binding_eV": {"r²SCAN": 0.97, "HSE06": 1.0}}, "0": {"r²SCAN at the core": "leaves electrons in a band", "r²SCAN in the perfect crystal": "leaves electrons in a band"}, "−1": {"r²SCAN at the core": "leaves electrons in a band", "r²SCAN in the perfect crystal": "leaves electrons in a band"}}, "charge_levels": {"about": "Transitions between the charges that count, in eV above the perfect crystal's valence edge, so with no shallow, hydrogen-like ones. HSE06 has only the charges that r²SCAN makes stable, or nearly so, in or near its gap, at the core or in the crystal. The core's are given only within the window in which the clean core stays neutral, as judged by the clean array's bands and by opening or forming a bond to trap two carriers, with like trials of one. Here it's narrowed by a deeper trap, which separate runs found by relaxing a guest's charged form without the guest.", "r²SCAN": {"crystal's_gap": 1.88, "in_the_perfect_crystal": "none found", "window": [0.73, 1.77], "at_the_core": "none found", "binding_eV_with_the_Fermi_level_at_the_window's_ends": [0.97, 0.97]}, "HSE06": {"crystal's_gap": 2.42, "in_the_perfect_crystal": "none found", "window": [1.09, 2.31], "at_the_core": "none found", "binding_eV_with_the_Fermi_level_at_the_window's_ends": [1.0, 1.0]}}, "by_place": {"about": "r²SCAN's binding at each unlike place that it relaxed, with the charge +1 there and in the perfect crystal.", "columns": ["x from the core's middle (Å)", "y", "the clean site's volume (% over the crystal's)", "nearest atoms", "binding (eV)"], "rows": [[2.3, -1.0, 0.3, "4 Se + 2 Zn at 2.37–2.90 Å", 0.97], [-0.1, 1.2, 3.3, "4 Se + 3 Zn at 2.41–2.86 Å", 0.92], [1.5, 1.0, 2.3, "3 Se + 3 Zn at 2.43–3.00 Å", 0.91], [-2.1, 1.0, 1.4, "4 Se + 3 Zn at 2.47–2.98 Å", 0.91], [-2.8, -1.2, 0.5, "3 Se + 2 Zn at 2.38–2.96 Å", 0.74], [3.8, 0.6, 1.5, "4 Se + 1 Zn at 2.43–2.96 Å", 0.7]]}, "structures_in_r²SCAN": {"about": "Of the main states. Atoms are given in Å from the guest, with z along the line, and at the core y normal to {111}. The crystal's nearest neighbours are 2.45 Å apart. An interstitial's clean site is the six nearest atoms of the clean cell. A Löwdin charge depends on its basis, and suits only a comparison of the two places.", "clean_core": {"period_ang": 8.01, "in_8.01_ang_of_line": {"rings_of_3_4_5_or_7_atoms": {"4": 1}, "atoms_without_their_four_usual_neighbours": {"Se bonded to 3 Zn": 2}}, "shortest_and_longest_bonds_ang": {"Zn–Se": [2.36, 2.58]}, "least_and_greatest_bond_angle_deg": [85, 134]}, "at_the_core": {"ang_from_the_core's_middle": 2.5, "side": "the extra half-plane's (compressed)", "clean_site's_Voronoi_volume_percent_over_the_crystal's": 0.3, "electron's_potential_energy_at_the_clean_site_over_the_far_atoms'_eV": 0.64, "nearest_atoms": "4 Se + 2 Zn at 2.37–2.90 Å", "host_atoms_that_moved_over_0.3_bonds": 1, "Lowdin_charge_e": 0.59, "moment_added_to_the_cell_muB": 0.0, "charge_correction_eV": 0.08, "atoms": ["Li 0.00 0.00 0.00", "Se -0.80 0.57 2.16", "Se -0.85 0.53 -2.20", "Se 2.51 0.70 -0.08", "Se 0.36 -2.61 0.23", "Zn -0.81 -1.88 -1.86", "Zn 1.39 1.55 2.03", "Zn 1.35 1.51 -2.17", "Zn -0.77 -1.81 2.37", "Zn 2.67 -1.77 0.08", "Zn -2.83 1.49 -1.17", "Se -4.08 0.70 0.75", "Se -3.09 -2.63 -1.47", "Se 1.08 3.94 1.52", "Zn -2.94 1.46 2.88"]}, "in_the_perfect_crystal": {"nearest_atoms": "4 Se + 6 Zn at 2.47–2.93 Å", "host_atoms_that_moved_over_0.3_bonds": 0, "Lowdin_charge_e": 0.6, "moment_added_to_the_cell_muB": 0.0, "charge_correction_eV": 0.08, "atoms": ["Li 0.00 0.00 0.00", "Se 0.00 -2.47 0.00", "Se -1.17 0.83 -2.02", "Se 2.33 0.82 0.00", "Se -1.17 0.83 2.02", "Zn 1.19 1.69 -2.06", "Zn -1.20 -1.69 -2.07", "Zn 2.39 -1.69 0.00", "Zn 1.19 1.69 2.07", "Zn -1.20 -1.69 2.07", "Zn -2.39 1.69 0.00"]}}, "run_times": ["r²SCAN relaxation of the host alone in the dipole's cell, with a search for lower electronic states, in our DFT code (576 atoms): 45 s on one H100.", "a search of a defect's sites and shapes, with the learned potential PET-MAD, 2 runs (576 atoms): 360 to 589 s each on 16 vCPUs (Intel Xeon).", "r²SCAN relaxation of the defect in the dipole's cell, with a search for lower electronic states, in our DFT code, 22 runs (577 atoms): 44 to 223 s each on one H100.", "relaxations with a learned potential, and not DFT, 13 runs (577 atoms): 4 to 19 s each on one shared H100.", "r²SCAN relaxation of the host after the guest has left, in the dipole's cell, with a search for lower electronic states, in our DFT code, 6 runs (576 atoms): 45 to 66 s each on one H100.", "HSE06 single point of the defect in the dipole's cell, with a search for lower electronic states, in our DFT code, 3 runs (577 atoms): 96 to 100 s each on one H100.", "HSE06 single point of the host alone in the dipole's cell, with a search for lower electronic states, in our DFT code (576 atoms): 102 s on one H100.", "r²SCAN relaxation of carriers that the clean core traps, in the dipole's cell, with a search for lower electronic states, in our DFT code, 7 runs (576 atoms): 47 to 299 s each on one H100.", "HSE06 single point of carriers that the clean core traps, in the dipole's cell, with a search for lower electronic states, in our DFT code, 3 runs (576 atoms): 99 to 110 s each on one H100.", "dielectric-dependent r²SCAN hybrid single point of the defect in the dipole's cell, with a search for lower electronic states, in our DFT code (577 atoms): 137 s on one H100.", "dielectric-dependent r²SCAN hybrid single point of the host alone in the dipole's cell, with a search for lower electronic states, in our DFT code (576 atoms): 134 s on one H100.", "r²SCAN relaxation of the host alone in the perfect supercell, with a search for lower electronic states, in our DFT code (576 atoms): 46 s on one H100.", "r²SCAN relaxation of the defect in the perfect supercell, with a search for lower electronic states, in our DFT code, 6 runs (577 atoms): 44 to 54 s each on one H100.", "HSE06 single point of the defect in the perfect supercell, with a search for lower electronic states, in our DFT code (577 atoms): 101 s on one H100.", "HSE06 single point of the host alone in the perfect supercell, with a search for lower electronic states, in our DFT code (576 atoms): 96 s on one H100.", "dielectric-dependent r²SCAN hybrid single point of the defect in the perfect supercell, with a search for lower electronic states, in our DFT code (577 atoms): 135 s on one H100.", "dielectric-dependent r²SCAN hybrid single point of the host alone in the perfect supercell, with a search for lower electronic states, in our DFT code (576 atoms): 143 s on one H100."]}